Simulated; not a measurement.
{"formula": "Rb2Co3F8", "space_group": "C2/m", "property": "magnetic ordering temperature, exchange couplings and magnons", "method": {"name": "r²SCAN+U (U = 2.3 eV on Co) fit to collinear orders' energies, with a classical Monte Carlo", "program": "The DFT code and UppASD 6.0.2", "known_error": "On oxides and fluorides with a U it was mostly too low, and came within a quarter of the measured ordering temperature for 7 of 9 in our first test but only 1 of 11 in a second, where it gave 0.1 to 2 times the measured one, and it was far too high for a ferromagnetic iodide."}, "notes": ["These values belong to the calculated collinear order, which may well not be the real one, and another order would have others.", "The couplings are from the energies of collinear orders, with the relaxed crystal held. 24 runs were made, in cells of up to 26 atoms. The k-meshes have 24 to 48 points.", "The Curie–Weiss temperature is much rougher than an ordering temperature, and can have the wrong sign where couplings compete.", "A coupling's neighbours are the number of such pairs that an atom of its first site has, on average.", "With the same couplings, quantum spins S would have mean-field and Curie–Weiss temperatures (S + 1)/S times as large as these classical ones.", "With a U the couplings and magnons may still be too strong. Classical spins order too low, which can hide that in the temperature.", "An element's sites are numbered as they come in the structure.", "The remaining notes are on the crystal's structure and ground state.", "In our tests on five chlorides and bromides, the gap in r²SCAN with a U was up to 1.5 eV too narrow. We have tested no fluoride, whose gap may be several eV too narrow.", "r²SCAN+U can choose the wrong magnetic order, or give one to a crystal that really has none."], "caution": "Some of these results are doubtful; see the notes after them.", "values": {"curie_temperature_K": 2.3, "mean_field_temperature_K": 7.7, "curie_weiss_temperature_K": 7.7, "model_keeps_the_order": true, "magnon_bandwidth_meV": 2.4, "mean_spins_with_what_they_induce_μB": {"Co1": 3.0, "Co2": 3.0}, "chief_couplings": [{"pair": "Co2–Co2", "distance_Å": 3.13, "neighbours": 1, "J_meV": 0.59}, {"pair": "Co2–Co2", "distance_Å": 3.26, "neighbours": 1, "J_meV": 0.67}, {"pair": "Co2–Co2", "distance_Å": 5.44, "neighbours": 2, "J_meV": 0.02}, {"pair": "Co2–Co2", "distance_Å": 6.28, "neighbours": 2, "J_meV": 0.0}, {"pair": "Co2–Co2", "distance_Å": 6.34, "neighbours": 2, "J_meV": -0.07}, {"pair": "Co2–Co2", "distance_Å": 6.38, "neighbours": 2, "J_meV": -0.05}, {"pair": "Co1–Co2", "distance_Å": 3.17, "neighbours": 4, "J_meV": 0.5}, {"pair": "Co1–Co2", "distance_Å": 5.48, "neighbours": 4, "J_meV": -0.01}]}, "structure": {"cell": {"a": 12.962, "b": 6.382, "c": 5.445, "beta": 108.35}, "sites": [["Rb", "4i", 0.2752, 0, 0.8253], ["Co", "2a", 0, 0, 0], ["Co", "4h", 0, 0.2551, 0.5], ["F", "4i", 0.0862, 0, 0.4026], ["F", "4i", 0.4024, 0, 0.52], ["F", "8j", 0.0856, 0.2187, 0.8793]], "relaxed_in": "r²SCAN+U (U = 2.3 eV on Co)", "starting_structure": "a calculated one from the Alexandria database"}, "ground_state": {"method": "r²SCAN+U", "program": "dft", "energy_above_hull_meV_per_atom": 59, "magnetic_order": "ferromagnetic", "kind_of_order_is_decided_in_this_method": false}, "notes_on_the_results": {"notes": ["They are fitted to E = −Σ J e·e over pairs of unit vectors, so a positive J favours parallel spins. There are 15 couplings, out to 7.2 Å, which take in those of longer bonds. Of the couplings, 7 are too small to tell from none, and taken as none. The fit misses the energies by 0.00 meV per spin, where those energies span 1.7 meV per spin.", "All of one atom's couplings add up to: Co1 +1.93, Co2 +2.02 meV.", "In the model this order is stable against every small turn, so no spiral, canting or other order lies lower.", "In one direction its order has next to no stiffness, since its layers or chains are hardly coupled or since couplings cancel, and a lone layer or chain of such spins never quite orders. So the Monte Carlo's figure is only an estimate: the temperature at which the order spreads across the finite sample that was simulated, or across one of its layers. Whether and where the real crystal orders would depend on its anisotropy and on quantum fluctuations, which are left out.", "The magnons are from linear spin-wave theory without anisotropy, and some spins twist almost freely, at least in one direction, so no stiffness is given for the long waves.", "The remaining notes are on the crystal's structure and ground state.", "The magnetic order is undecided, since the lowest states are too close to rank with confidence."]}, "run_times": {"this_property": ["r²SCAN+U single point, 21 runs (26 atoms, spin-polarised): from 10 s to 54 s (both of those: 24 k-points) on 16 vCPUs, summing to 8.0 min.", "r²SCAN+U single point, 3 runs (13 atoms, 48 k-points, spin-polarised): 17 to 29 s each on 4 vCPUs (Intel Xeon), summing to 64 s.", "UppASD, classical Heisenberg Monte Carlo temperature scan with the model's ground state and spin waves (3 spins and 18 couplings per cell, supercells of some thousands of spins): 35 s on 16 vCPUs (AMD EPYC).", "Together these used 2.4 vCPU-hours."]}}